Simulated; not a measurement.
{"formula": "Na3LiFeH6", "space_group": "R-3m", "property": "electric field gradients and quadrupole couplings", "method": {"name": "r²SCAN", "program": "dft", "known_error": "In our tests on 74 crystals, 83 quadrupole couplings of various elements lay typically 10% from the measured ones, and within 25% four times in five, though small ones can be far off."}, "notes": ["The gradients are for atoms at rest. Vzz is the tensor's principal value of largest size. A coupling is the size of eQVzz/h, for the isotope's tabulated quadrupole moment Q (Stone, IAEA, INDC(NDS)-0833, 2021).", "Our tests had no ²H.", "The remaining notes are on the crystal's structure and ground state.", "The gap in r²SCAN is typically 20 to 30% too narrow, by our tests.", "r²SCAN puts the magnetic metals Cr, Fe and Co too low in energy beside many of their compounds, so this crystal's energy above the hull may be too high."], "structure": {"cell": {"a": 9.465, "c": 4.912}, "sites": [["Na", "9d", 0.5, 0, 0.5], ["Li", "3b", 0, 0, 0.5], ["Fe", "3a", 0, 0, 0], ["H", "18h", 0.0799, 0.9201, 0.1978]], "relaxed_in": "r²SCAN", "starting_structure": "a calculated one, made by putting other elements into a structure from the Materials Project or the Crystallography Open Database and relaxing it with the learned potential PET-OMat"}, "values": {"sites": {"Na": {"Vzz_1e21_V_per_m2": -3.28, "asymmetry": 0.19, "Vzz_axis": "at 34° to the line to its nearest atom, an H", "isotope": "23Na", "quadrupole_coupling_size_MHz": 8.24, "highest_NQR_line_MHz": 4.14}, "Li": {"Vzz_1e21_V_per_m2": -0.34, "asymmetry": 0.0, "isotope": "7Li", "quadrupole_coupling_size_MHz": 0.331, "highest_NQR_line_MHz": 0.165}, "Fe": {"Vzz_1e21_V_per_m2": -0.012, "asymmetry": 0.0}, "H": {"Vzz_1e21_V_per_m2": 0.71, "asymmetry": 0.18, "isotope": "2H", "quadrupole_coupling_size_MHz": 0.049, "highest_NQR_line_MHz": 0.039}}}, "ground_state": {"method": "r²SCAN", "program": "dft", "energy_above_hull_meV_per_atom": 19, "magnetic_order": "none"}, "run_times": {"this_property": ["r²SCAN single point with electric field gradients (11 atoms, 392 k-points): 12 s on 4 vCPUs (Intel Xeon)."]}}